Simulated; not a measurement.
{"formula": "AlH3", "space_group": "R-3c", "property": "dielectric response", "method": {"name": "r²SCAN perturbation theory, at 0 K", "program": "dft", "known_error": "In our tests against measurements, in r²SCAN, electronic permittivities of main-group and closed-shell compounds were typically 4% too high (65 crystals), and static ones under 20 were 4% off (85, mostly measured at room temperature)."}, "notes": ["The indices and the reflectance, at normal incidence, hold well below the gap and above the vibrations, and the polarisability is by Clausius and Mossotti's relation. A single permittivity is a mean over directions, and the single index and the reflectance follow from the mean electronic permittivity. The principal indices are listed lowest first, and the birefringence is their spread.", "Tensors have x along a and y in the plane of a and b, and a Born tensor is that of the atom at its site's listed position, with a row for each direction of the field.", "The listed frequencies are harmonic, at Γ and transverse, with each degenerate set given once. Stability away from Γ wasn't calculated.", "The remaining notes are on the crystal's structure and ground state.", "The gap in r²SCAN is typically 20 to 30% too narrow, by our tests."], "caution": "Some of these results are doubtful; see the notes after them.", "structure": {"cell": {"a": 4.434, "c": 11.761}, "sites": [["Al", "6b", 0, 0, 0], ["H", "18e", 0.3728, 0, 0.25]], "relaxed_in": "r²SCAN", "starting_structure": "a calculated one from the Materials Project"}, "values": {"static_permittivity": 10.1, "electronic_permittivity": 4.09, "ionic_permittivity": 6.05, "refractive_index": 2.02, "principal_refractive_indices": [2.01, 2.01, 2.045], "birefringence": 0.036, "reflectance_below_the_gap": 0.114, "electronic_polarisability_Å3_per_formula_unit": 4.04, "static_permittivity_tensor": [[9.58, 0, 0], [0, 9.58, 0], [0, 0, 11.3]], "electronic_permittivity_tensor": [[4.04, 0, 0], [0, 4.04, 0], [0, 0, 4.18]], "born_charges_e": [{"site": "Al", "mean": 2.68, "tensor": [[2.62, -0.44, 0], [0.44, 2.62, 0], [0, 0, 2.79]]}, {"site": "H", "mean": -0.89, "tensor": [[-0.64, 0, 0], [0, -1.11, -0.39], [0, -0.39, -0.93]]}], "infrared_active_frequencies_cm-1": [332, 603, 662, 886, 1774, 1808], "permittivity_that_each_adds": [1.06, 2.08, 1.05, 1.17, 0.28, 0.42], "other_optical_frequencies_cm-1": [390, 527, 777, 941, 959, 1075, 1580, 2069], "highest_polar_longitudinal_frequency_cm-1": 1972}, "ground_state": {"method": "r²SCAN", "program": "dft", "energy_above_hull_meV_per_atom": 0, "magnetic_order": "none"}, "notes_on_the_results": {"notes": ["The k-mesh may be coarse for the vibrations. It wasn't refined further, since a small error in their forces would change the static permittivity by under 4%.", "Of the 6.05 that the ions add to the mean permittivity, 2.08 comes from the vibration at 603 cm⁻¹ (kinetic energy 92% H), 1.17 from that at 886 cm⁻¹ (89% H and 11% Al) and 1.06 from that at 332 cm⁻¹ (93% Al). The polar vibrations' mean frequency, weighted by what each adds and taken over inverse squares, is 559 cm⁻¹.", "The lowest optical vibration's kinetic energy is 93% Al, and the highest one's 100% H.", "The structure's symmetry forbids piezoelectricity."]}, "run_times": {"this_property": ["r²SCAN DFPT Γ-point phonons, permittivity and Born charges with their ground state (8 atoms, 5×5×5 k-mesh, further k-points of its own for the field's response): 18 s on 4 vCPUs (Intel Xeon)."]}}